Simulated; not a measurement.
{"material": "amorphous SiO₂/largely crystalline HfO₂ with an oxide layer of 50% Ga and 50% Gd", "family": "dipole layers between amorphous silica and largely crystalline hafnia", "design": {"dopant": "Ga", "codopant": "Gd", "share": 50}, "added_cations_1e14_per_cm2": {"Ga": 3.63, "Gd": 3.63}, "method": "Learned potentials made this structure. NEP89 quenched the two films, and PET-MAD relaxed them, and then, with every mass set to 25 u, melted the middle of the stack at 5000 K, held it at 3200 K for 4.5 ps, cooled it to 1400 K in 9 ps and then to 100 K, and relaxed it. r²SCAN in VASP at 420 eV (PAW, Γ point, dipole correction) then relaxed it for up to 12 steps, towards 0.12 eV/Å. Atoms tagged 0 stayed where the potentials put them, and those tagged 2 moved as one body. A threshold shift is the vacuum step of a blank, which is the same stack with a layer of HfO₂, less this stack's. The learned potential is poor for open 4f shells, so it melted Y in place of Gd, and only the DFT relaxation tells the two apart. There Gd is trivalent, with its 4f electrons held in the core, so their levels are left out of the gap. Our DFT code has no PAW file of Eu, Gd or Yb with 4f in the core, so VASP calculated these cells. The undoped ones are our DFT code's.", "check_against_measurements": "This method missed its check: for six elements, differences between mean shifts were 0.32 V off, where 0.25 was allowed and predicting no change gives 0.44. That supports a large change's direction, and not its size. The other quantities are unchecked. No measured shift was compared for Ga. Measured with Gd alone, in other stacks: about −0.35 V from a cap of unknown dose, though +0.11 V without the gate's silicon overlayer (Caraveo-Frescas et al., Applied Physics Letters, 2012).", "limits": "There is no silicon channel, gate metal or fixed charge, and the layer was put at the interface by hand. The potentials have no explicit long-range electrostatics. PET-MAD's energies favour large dipoles more than r²SCAN's do, so it probably exaggerates differences between layers. The slab's free faces can set its gap. The melt's height is fixed by an assumed volume for each oxide, which the added thickness mostly repeats.", "note": "This is one small glass. Its step scatters from glass to glass by 0.6 to 1.2 V, depending on the layer, so only the mean of many is a prediction. A state's shares are of its weight inside VASP's PAW spheres, and another division would give other shares.", "zero_of_the_shifts": "The blank only adds HfO₂ to HfO₂, which should shift nothing, yet its vacuum step lies 0.26 ± 0.05 V from that of the stack with no layer, for an unknown cause. So the zero of these shifts is unsure by about that much, and those from the blank were mostly more negative than the measured ones. This layer's mean shift is negative from the blank and positive from the stack with no layer, so the calculation doesn't show which way it moves a threshold.", "threshold_shift_of_all_cells_V": {"mean": -0.247, "standard_error": 0.072, "cells": 127, "mean_from_the_stack_with_no_layer": 0.017}, "r2SCAN": {"vacuum_step_hafnia_less_silica_eV": -1.423, "slab_gap_eV": 3.866, "highest_filled_state_shares": {"Si": 0.01, "O": 0.97, "Hf": 0.0, "Gd": 0.02, "Ga": 0.0}, "lowest_empty_state_shares": {"Si": 0.0, "O": 0.13, "Hf": 0.87, "Gd": 0.0, "Ga": 0.0}, "threshold_shift_V": 0.005, "largest_force_left_eV_per_angstrom": 0.148, "dopants": {"Ga": {"effective_coordination_number": 4.19, "oxygen_bond_angstrom": 1.871, "share_of_its_oxygens_on_Si": 0.35, "share_of_its_oxygens_on_Hf": 0.65}, "Gd": {"effective_coordination_number": 4.29, "oxygen_bond_angstrom": 2.23, "share_of_its_oxygens_on_Si": 0.72, "share_of_its_oxygens_on_Hf": 0.33}}, "Si_O_Si_bridges": 37, "oxygens_on_one_Si": 22, "O_O_bonds": 0}, "structure_from_the_learned_potentials": {"cell_angstrom": [10.5, 10.5, 29.0], "elements": "Si O O Si Si Si Si O O Si Si O Si O O O O O O Si O O Si O O O O Si O Si O Si O O O O O O Si O O O Si O Si O Si Si O Si O Si Si O O Si O O O O O O O Si O Si O O O O O O O O O Hf Hf Hf O O O Hf O Hf O Hf O Hf Hf Hf O O O Hf O O Hf Hf O O Hf Hf O O O Hf O O Hf O O Hf O O O O O Hf Hf O O Hf O O Hf O O Hf Hf O O O O O O O O O O O Hf O O O O Gd O O Ga O O Ga O Gd O O Ga Ga Gd O Gd O O O", "tags": "00011000001101010111011001100101111101110100111110001101111001001010101012121222221222212211211211212121112211121121212211221222211121121121112211111111111111111111", "positions_angstrom": [[0.76, 0.581, 5.915], [4.452, 4.374, 8.081], [8.65, 3.185, 6.804], [5.815, 1.893, 13.825], [9.553, 4.279, 10.583], [4.683, 7.5, 6.614], [5.706, 1.906, 6.007], [0.191, 9.733, 6.622], [2.17, 0.05, 5.262], [8.631, 1.666, 6.215], [6.507, 6.903, 10.776], [5.008, 7.39, 10.348], [9.533, 9.768, 7.764], [1.099, 2.607, 17.46], [4.379, 6.017, 6.002], [5.909, 3.374, 10.084], [1.183, 1.844, 6.84], [0.59, 3.682, 10.913], [2.699, 6.117, 14.738], [6.71, 3.839, 11.408], [5.341, 3.475, 5.743], [5.281, 9.824, 9.288], [0.461, 0.891, 12.929], [3.704, 10.429, 7.517], [3.813, 7.754, 7.97], [8.345, 9.096, 15.246], [9.502, 5.816, 11.085], [9.352, 4.511, 7.408], [2.787, 3.875, 6.104], [2.722, 7.726, 14.858], [4.206, 8.718, 5.624], [10.11, 2.958, 16.755], [10.297, 9.864, 9.168], [2.054, 1.069, 13.258], [10.355, 10.196, 13.863], [7.765, 6.49, 15.311], [7.197, 1.58, 5.465], [7.132, 7.846, 11.89], [4.421, 3.413, 9.457], [6.459, 5.423, 11.49], [8.646, 0.603, 7.457], [3.358, 4.086, 10.532], [1.56, 3.396, 7.052], [2.054, 3.38, 8.597], [4.226, 8.474, 9.417], [6.379, 3.373, 18.849], [0.48, 6.535, 11.28], [1.838, 4.3, 9.988], [2.983, 9.047, 10.218], [7.62, 7.162, 7.763], [9.89, 1.242, 5.222], [4.726, 0.668, 8.548], [6.769, 5.445, 16.046], [1.462, 5.908, 10.076], [8.622, 8.436, 7.76], [10.232, 9.681, 10.751], [7.269, 6.813, 9.31], [4.036, 1.786, 9.502], [4.996, 2.536, 15.134], [9.582, 4.357, 9.004], [0.354, 4.46, 6.772], [1.374, 8.031, 15.892], [4.675, 0.869, 5.288], [4.265, 4.461, 6.456], [8.861, 9.997, 11.475], [3.661, 10.243, 5.892], [0.139, 8.133, 11.22], [8.454, 5.859, 7.179], [0.873, 6.082, 12.748], [5.608, 1.663, 7.624], [8.299, 3.495, 11.195], [6.298, 7.531, 6.876], [9.78, 6.758, 17.511], [6.709, 1.602, 23.776], [6.462, 9.116, 17.312], [5.271, 1.601, 22.25], [7.753, 0.35, 16.131], [0.026, 5.096, 22.246], [6.383, 10.35, 21.963], [9.154, 5.095, 23.714], [3.857, 6.856, 21.771], [0.021, 1.6, 22.247], [10.424, 1.744, 20.11], [5.268, 8.602, 22.256], [3.855, 10.354, 21.768], [7.856, 10.349, 23.348], [9.115, 3.341, 21.763], [1.003, 3.332, 19.376], [7.859, 6.848, 23.348], [7.86, 3.346, 23.346], [7.053, 1.038, 14.414], [9.135, 9.714, 17.501], [3.898, 8.606, 23.728], [9.68, 6.802, 19.598], [10.258, 4.077, 15.657], [9.109, 6.851, 21.764], [3.059, 6.48, 19.779], [6.087, 10.496, 19.201], [1.457, 8.601, 23.775], [6.736, 6.284, 17.508], [2.606, 6.851, 23.353], [4.363, 3.334, 19.586], [6.392, 3.349, 21.955], [9.434, 3.436, 18.209], [5.732, 8.658, 20.128], [2.629, 0.935, 17.913], [1.142, 3.348, 21.955], [6.715, 5.097, 23.776], [8.127, 3.422, 19.709], [4.135, 10.14, 18.242], [7.905, 5.388, 19.876], [2.608, 3.348, 23.349], [5.061, 5.264, 20.164], [10.487, 4.967, 20.151], [1.135, 6.85, 21.962], [2.629, 4.589, 19.762], [1.133, 10.352, 21.962], [6.358, 6.78, 19.441], [2.604, 10.352, 23.352], [9.15, 8.601, 23.718], [5.229, 5.386, 15.6], [8.102, 7.82, 16.883], [3.899, 1.601, 23.724], [3.864, 3.347, 21.767], [3.431, 4.645, 15.864], [6.384, 6.852, 21.965], [1.462, 5.098, 23.775], [0.02, 8.601, 22.248], [5.275, 5.098, 22.251], [7.238, 3.91, 16.248], [4.389, 7.16, 18.477], [10.259, 8.661, 20.192], [9.106, 10.351, 21.761], [1.38, 7.148, 19.026], [4.11, 3.209, 17.52], [6.71, 8.6, 23.778], [1.012, 10.418, 18.223], [7.904, 0.868, 19.467], [1.457, 1.604, 23.777], [5.186, 1.519, 20.134], [9.712, 10.406, 19.387], [2.612, 8.579, 13.523], [3.903, 5.1, 23.72], [9.149, 1.595, 23.721], [8.035, 7.861, 19.074], [0.406, 10.067, 15.984], [4.589, 0.944, 13.287], [4.008, 8.249, 15.691], [5.89, 2.869, 16.925], [0.835, 0.194, 11.432], [6.234, 3.021, 12.732], [4.639, 8.609, 17.289], [10.258, 2.293, 13.105], [3.122, 10.02, 12.098], [2.642, 2.109, 19.545], [6.331, 1.122, 17.298], [1.098, 6.727, 17.191], [3.226, 1.652, 14.555], [8.674, 8.611, 13.057], [2.186, 5.312, 17.254], [0.685, 4.137, 13.723], [2.527, 3.375, 14.625], [9.441, 1.527, 16.274], [2.461, 0.664, 15.934]]}, "structure_after_r2SCAN": {"cell_angstrom": [10.5, 10.5, 29.0], "elements": "Si O O Si Si Si Si O O Si Si O Si O O O O O O Si O O Si O O O O Si O Si O Si O O O O O O Si O O O Si O Si O Si Si O Si O Si Si O O Si O O O O O O O Si O Si O O O O O O O O O Hf Hf Hf O O O Hf O Hf O Hf O Hf Hf Hf O O O Hf O O Hf Hf O O Hf Hf O O O Hf O O Hf O O Hf O O O O O Hf Hf O O Hf O O Hf O O Hf Hf O O O O O O O O O O O Hf O O O O Gd O O Ga O O Ga O Gd O O Ga Ga Gd O Gd O O O", "tags": "00011000001101010111011001100101111101110100111110001101111001001010101012121222221222212211211211212121112211121121212211221222211121121121112211111111111111111111", "positions_angstrom": [[0.76, 0.581, 5.915], [4.452, 4.374, 8.081], [8.65, 3.185, 6.804], [6.222, 2.022, 13.842], [9.673, 4.364, 10.582], [4.683, 7.5, 6.614], [5.706, 1.906, 6.007], [0.191, 9.733, 6.622], [2.17, 0.05, 5.262], [8.631, 1.666, 6.215], [6.564, 6.97, 10.775], [5.052, 7.431, 10.367], [9.533, 9.768, 7.764], [1.706, 2.778, 17.345], [4.379, 6.017, 6.002], [5.999, 3.422, 10.07], [1.183, 1.844, 6.84], [0.704, 3.759, 10.89], [3.436, 6.333, 14.609], [6.84, 3.926, 11.366], [5.341, 3.475, 5.743], [5.218, 9.842, 9.362], [0.784, 0.993, 12.831], [3.704, 10.429, 7.517], [3.813, 7.754, 7.97], [8.833, 9.297, 15.175], [9.706, 5.894, 11.12], [9.352, 4.511, 7.408], [2.787, 3.875, 6.104], [3.418, 7.94, 14.752], [4.206, 8.718, 5.624], [10.712, 3.157, 16.662], [10.291, 9.909, 9.168], [2.396, 1.328, 13.04], [10.871, 10.286, 13.824], [8.355, 6.738, 15.157], [7.197, 1.58, 5.465], [7.26, 7.923, 11.84], [4.504, 3.434, 9.465], [6.535, 5.493, 11.47], [8.646, 0.603, 7.457], [3.43, 4.11, 10.52], [1.56, 3.396, 7.052], [2.054, 3.38, 8.597], [4.195, 8.441, 9.426], [7.061, 3.643, 18.735], [0.709, 6.618, 11.213], [1.93, 4.346, 9.937], [2.928, 8.966, 10.212], [7.62, 7.162, 7.763], [9.89, 1.242, 5.222], [4.726, 0.668, 8.548], [7.394, 5.673, 15.93], [1.57, 5.953, 9.936], [8.622, 8.436, 7.76], [10.418, 9.755, 10.753], [7.288, 6.82, 9.303], [4.094, 1.803, 9.535], [5.494, 2.753, 15.133], [9.582, 4.357, 9.004], [0.354, 4.46, 6.772], [2.096, 8.188, 15.813], [4.675, 0.869, 5.288], [4.265, 4.461, 6.456], [9.112, 10.051, 11.603], [3.661, 10.243, 5.892], [0.31, 8.194, 11.172], [8.454, 5.859, 7.179], [1.249, 6.18, 12.634], [5.608, 1.663, 7.624], [8.421, 3.592, 11.186], [6.298, 7.531, 6.876], [10.436, 7.016, 17.374], [7.449, 1.865, 23.633], [7.109, 9.356, 17.269], [6.01, 1.864, 22.107], [8.356, 0.569, 16.038], [0.766, 5.359, 22.103], [7.123, 10.612, 21.82], [9.893, 5.358, 23.571], [4.597, 7.119, 21.628], [0.761, 1.863, 22.104], [11.132, 2.0, 19.981], [6.008, 8.865, 22.113], [4.595, 10.617, 21.625], [8.596, 10.612, 23.205], [9.855, 3.603, 21.62], [1.702, 3.613, 19.216], [8.599, 7.111, 23.205], [8.599, 3.608, 23.203], [7.513, 1.223, 14.381], [9.765, 9.918, 17.404], [4.637, 8.869, 23.585], [10.371, 7.055, 19.464], [10.847, 4.256, 15.54], [9.849, 7.113, 21.62], [3.739, 6.746, 19.69], [6.746, 10.757, 19.08], [2.197, 8.864, 23.632], [7.411, 6.517, 17.395], [3.346, 7.113, 23.21], [5.046, 3.596, 19.458], [7.132, 3.612, 21.812], [10.088, 3.7, 18.111], [6.41, 8.911, 20.008], [3.237, 1.183, 17.791], [1.882, 3.611, 21.812], [7.454, 5.36, 23.633], [8.792, 3.703, 19.607], [4.774, 10.425, 18.117], [8.596, 5.648, 19.769], [3.348, 3.611, 23.206], [5.76, 5.524, 20.045], [11.193, 5.23, 20.022], [1.875, 7.113, 21.819], [3.332, 4.863, 19.635], [1.873, 10.614, 21.819], [7.034, 7.032, 19.316], [3.344, 10.614, 23.209], [9.889, 8.863, 23.575], [5.842, 5.59, 15.556], [8.738, 8.055, 16.799], [4.639, 1.864, 23.581], [4.604, 3.61, 21.624], [4.051, 4.782, 15.684], [7.124, 7.114, 21.821], [2.202, 5.361, 23.632], [0.76, 8.864, 22.105], [6.015, 5.361, 22.108], [7.888, 4.144, 16.114], [5.04, 7.414, 18.375], [10.972, 8.903, 20.058], [9.845, 10.614, 21.618], [2.068, 7.319, 18.868], [4.745, 3.479, 17.436], [7.449, 8.862, 23.635], [1.662, 10.643, 18.154], [8.578, 1.074, 19.347], [2.196, 1.867, 23.634], [5.884, 1.793, 20.016], [10.395, 10.656, 19.282], [3.198, 8.817, 13.441], [4.642, 5.362, 23.577], [9.889, 1.858, 23.578], [8.714, 8.085, 18.97], [1.031, 10.171, 15.889], [5.001, 1.052, 13.315], [4.709, 8.516, 15.554], [6.523, 3.121, 16.818], [1.073, 0.278, 11.328], [6.452, 3.14, 12.707], [5.278, 8.871, 17.188], [10.513, 2.354, 13.043], [3.492, 10.22, 11.904], [3.316, 2.384, 19.395], [6.979, 1.372, 17.224], [1.761, 6.844, 17.042], [3.606, 1.804, 14.382], [8.901, 8.501, 13.054], [2.735, 5.346, 17.071], [1.136, 4.167, 13.543], [3.067, 3.567, 14.442], [10.019, 1.739, 16.212], [2.993, 0.848, 15.826]]}, "run_times": ["melt and quench of 2 cells with the learned potential PET-MAD, 64 runs (164 atoms): 2,057 to 6,006 s each on 4 vCPUs (AMD EPYC, Intel Xeon).", "r²SCAN relaxation in VASP, 128 runs (164 atoms): 803 to 10,857 s each on 16 vCPUs (AMD EPYC, Intel Xeon).", "HSE06 single point in VASP, 4 runs (164 atoms): 1,574 to 2,315 s each on 16 vCPUs (AMD EPYC, Intel Xeon)."]}